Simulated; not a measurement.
{"formula": "PaBr2Cl", "space_group": "Imm2", "property": "band gap", "method": {"name": "HSE06, without phonons or spin–orbit coupling", "program": "dft", "known_error": "We have no test on such magnets, and in our tests on four magnetic dioxides of actinides HSE06 missed the measured gap by 0.3 eV on average."}, "notes": ["Whether the gap is direct is judged in the zone of the magnetic cell, which is twice as large as the crystal's primitive cell and folds its bands.", "Spin–orbit coupling, which is left out, splits a partly filled f shell, and may change this gap markedly.", "The remaining notes are on the crystal's structure and ground state.", "Few compounds of Pa have been made, so a missing competing phase is likelier than usual.", "A partly filled 5f shell has several states in r²SCAN, and a calculation can end in one that is up to 0.1 eV per atom above the lowest, with another gap and another ranking of the magnetic orders.", "r²SCAN puts the filled 5f levels of protactinium too high and the empty ones too low, so the real gap may be much wider than r²SCAN's, as it was by 1.5 to 2 eV in our tests of three dioxides.", "r²SCAN+rVV10 can choose the wrong magnetic order, or give one to a crystal that really has none."], "caution": "The crystal's structure or ground state is in some doubt; see the notes after the results.", "values": {"band_gap_eV": 1.23, "gap_type": "indirect", "least_direct_gap_eV": 1.4, "band_gap_with_spin_orbit_eV": null}, "structure": {"cell": {"a": 3.728, "b": 10.028, "c": 6.434}, "sites": [["Pa", "2a", 0, 0, 0], ["Br", "4d", 0, 0.3122, 0.3076], ["Cl", "2b", 0, 0.5, 0.8147]], "relaxed_in": "r²SCAN+rVV10", "starting_structure": "a calculated one from the Alexandria database"}, "ground_state": {"method": "r²SCAN+rVV10", "program": "dft", "energy_above_hull_meV_per_atom": 47, "band_gap_eV": 0.7, "band_gap_with_spin_orbit_eV": 0.5, "magnetic_order": "antiferromagnetic"}, "notes_on_the_results": {"notes": ["HSE06 with spin–orbit coupling isn't set up here for magnets. The change that the coupling makes in r²SCAN+rVV10 would leave a gap of 1.03 eV, but what it does to this partly filled shell there needn't hold in HSE06.", "The remaining notes are on the crystal's structure and ground state.", "The crystal's strongest bonds, judged by their lengths, formed chains before its relaxation, and now form a three-dimensional network.", "The ground state's moments on protactinium are the spins alone, without the orbital moments that spin–orbit coupling brings. The real moments on protactinium, and their order, may be quite different, or they may vanish."]}, "run_times": {"this_property": ["HSE06 single point with band energies, 2 runs (8 atoms, 30 k-points, bands at 9 k-points, spin-polarised): 3.9 to 5.5 min each on 16 vCPUs (Intel Xeon).", "PBEsol+U single point, 2 runs (8 atoms, 18 k-points, spin-polarised): 24 to 68 s each on 4 vCPUs (Intel Xeon).", "PBEsol+U search for the lowest filling of the orbitals (8 atoms, 18 k-points, spin-polarised, light settings): 54 s on 4 vCPUs (Intel Xeon).", "Together these used 2.7 vCPU-hours."]}}